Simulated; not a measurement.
{"formula": "Ca5Co2Sc2O12", "space_group": "C2", "property": "effective masses", "method": {"name": "r²SCAN+U without spin–orbit coupling or phonons, as the bare bands' conductivity masses, averaged over each edge's carriers at 300 K", "program": "The DFT code and BoltzTraP2 26.3.1"}, "notes": ["A carrier's mass is the harmonic mean over directions.", "The distance to the next band is the least at one k-point, among the states within 0.1 eV of the edge.", "The moments are held in their order, which a real crystal may have lost at 300 K. Another order, even of nearly the same energy, can halve or double a heavy mass.", "Values are capped at 50 mₑ. A heavier mass is only rough, and the interpolation's noise can make it far too light.", "These masses can depend strongly on the U, and with the same U two codes differed by a quarter in one of our tests. Real carriers in such a crystal may hop as small polarons, which are left out.", "The remaining notes are on the crystal's structure and ground state.", "In our tests on oxides, the gap in r²SCAN with a U missed measured ones by 0.5 eV on average, and was about as often too wide as too narrow.", "r²SCAN+U can choose the wrong magnetic order, or give one to a crystal that really has none."], "caution": "Some of these results are doubtful; see the notes after them.", "values": {"electron_mass_mₑ": 34, "electron_masses_by_direction_mₑ": {"along b": 24, "at 19° from the normal to the bc plane": 30, "at 19° from c": "over 50"}, "electron_density_of_states_mass_mₑ": 18, "effective_density_of_conduction_states_at_300_K_per_cm3": 1.9e+21, "distance_to_the_next_conduction_band_of_its_spin_eV": 0.0, "hole_mass_mₑ": 7.3, "hole_masses_by_direction_mₑ": {"along b": 4.6, "at 3° from c": 6.5, "at 3° from the normal to the bc plane": 23}, "hole_density_of_states_mass_mₑ": 7.1, "effective_density_of_valence_states_at_300_K_per_cm3": 4.8e+20, "distance_to_the_next_valence_band_of_its_spin_eV": 0.0}, "structure": {"cell": {"a": 8.919, "b": 9.093, "c": 6.329, "beta": 94.89}, "sites": [["Ca", "2a", 0, 0, 0], ["Ca", "4c", 0.1826, 0.544, 0.6267], ["Ca", "4c", 0.1895, 0.6835, 0.1394], ["Co", "4c", 0.25, 0.3626, 0.2457], ["Sc", "2a", 0, 0.362, 0], ["Sc", "2b", 0, 0.874, 0.5], ["O", "4c", 0.0646, 0.7667, 0.7968], ["O", "4c", 0.0711, 0.4726, 0.2812], ["O", "4c", 0.1334, 0.0262, 0.6765], ["O", "4c", 0.1393, 0.197, 0.1443], ["O", "4c", 0.2144, 0.8009, 0.4672], ["O", "4c", 0.2251, 0.4279, 0.9559]], "relaxed_in": "r²SCAN+U (U = 2.3 eV on Co)", "starting_structure": "a calculated one from the Materials Project"}, "ground_state": {"method": "r²SCAN+U", "program": "dft", "energy_above_hull_meV_per_atom": 71, "magnetic_order": "antiferromagnetic", "kind_of_order_is_decided_in_this_method": false}, "notes_on_the_results": {"notes": ["Electrons: 24.2 mₑ along b, 30.0 at 19° from the normal to the bc plane and 70 at 19° from c, with a harmonic mean of 33.7. Their density-of-states mass, with all bands and valleys, is 18.1 mₑ. At the edge's own wavevector, the next band of its spin lies 0.01 eV higher. Among the states within 0.1 eV of the edge, that vertical distance falls to zero.", "The magnetic cell is twice as large as the crystal's primitive cell. That folds the bands, so the next band can be the same one, brought from another wavevector.", "The remaining notes are on the crystal's structure and ground state.", "The crystal's relaxation began in space group P2 with 42 atoms in the primitive cell, and ended within 0.03 Å of the higher symmetry of space group C2.", "The magnetic order is undecided, since the lowest states are too close to rank with confidence.", "The gap depends on the order: in r²SCAN+U and on the same k-points, another state, with a net moment of 1.0 μB per formula unit, has a gap that is 0.08 eV narrower."], "on_the_method": {"known_error": "We have no test on magnets or on bands as narrow as its electrons' and holes', whose masses depend strongly on the functional and the U, and whose real carriers often hop as small polarons."}}, "run_times": {"this_property": ["r²SCAN+U single point with band energies, 8 runs (42 atoms, 72 k-points, spin-polarised): from 2.2 min (bands at 2 k-points) to 10 min (bands at 160 k-points) on 16 vCPUs (Intel Xeon), summing to 59 min.", "BoltzTraP2, band interpolation and Boltzmann transport (42 atoms, 34 bands, 296 irreducible k-points): 9 s on 4 vCPUs (AMD EPYC).", "Together these used 16 vCPU-hours."]}}